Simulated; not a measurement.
{"formula": "WO3", "space_group": "Pm-3m", "property": "point defect", "of": {"defect": "W vacancy"}, "method": {"name": "r²SCAN supercell at one k-point, searched from several starting structures in PBEsol, corrected for its size, and set against HSE06's band edges", "program": "VASP 6.6.1, with our DFT code for the band edges and the permittivity, and pydefect 0.10.1 for the correction", "known_error": "This sort of defect wasn't checked systematically, but donors' levels deeper than 0.1 eV were 0.4 eV from measured ones on average, and anion vacancies' 0.6 eV; formation energies were 0.5 eV off for Schottky and Frenkel pairs, nearly all in halides, and a like calculation of neutral oxygen vacancies was 0.8 eV off."}, "notes": ["Charges from +2 to −6 were calculated, in a supercell of 64 atoms whose images lie 10.7 Å apart. There, at one mean-value k-point, away from Γ, VASP relaxed 25 defect structures with PBEsol, and then, with r²SCAN, the best at each charge that the defect held. A relaxation stops, often at its first step in the second functional, once it is predicted to gain under 4 meV more in the first or 8 meV in the second, and that gain is counted. One that runs out of steps may have up to 50 meV left. The size correction (after Kumagai and Oba) uses a static permittivity taken as over 200. In our DFT code's perturbation theory with r²SCAN a polar vibration is imaginary, at 306i cm⁻¹, so the crystal has no static permittivity of its own, and that vibration is taken as real and very soft.", "The band edges are HSE06's, by our DFT code, 1.7 eV apart. Aligned by the mean electrostatic potential, HSE06's valence-band top lies 0.68 eV below r²SCAN's, and its conduction-band bottom 0.21 eV above r²SCAN's, whose gap is 0.80 eV with the supercell's settings. These values leave out spin–orbit coupling, which narrows the ground state's gap by 0.19 eV. Unless it is said below, a deep level stays put while those edges move, so its depth changes by that edge's shift.", "The remaining notes are on the crystal's structure and ground state.", "With spin–orbit coupling a gap in r²SCAN is usually too narrow, so it needn't be nearer the real one than the gap without."], "caution": "Some of these results are doubtful; see the notes after them.", "values": {"stable_charges": null, "transition_levels": null, "formation_energy_with_fermi_level_at_valence_band_top_eV": null, "formation_energy_with_fermi_level_in_mid_gap_eV": null}, "structure": {"cell": {"a": 3.796}, "sites": [["W", "1a", 0, 0, 0], ["O", "3d", 0.5, 0, 0]], "relaxed_in": "r²SCAN", "starting_structure": "a calculated one from the Materials Project"}, "ground_state": {"method": "r²SCAN", "program": "our DFT code", "energy_above_hull_meV_per_atom": 45, "magnetic_order": "none"}, "notes_on_the_results": {"notes": ["By its imaginary polar vibration the perfect crystal would distort at 0 K, and these numbers are for the undistorted form.", "In our DFT code's perturbation theory with r²SCAN a polar vibration at Γ is imaginary, at 306i cm⁻¹, so the crystal would distort, unless zero-point motion or heat holds it. The numbers below are for its undistorted form, and may include some of that distortion's gain. Any correction for the cell's size uses a stand-in for its permittivity. So they are printed only as calculated, and, whatever is said below, none counts as a value.", "The defect's levels aren't settled, since at a charge of +2, +1, 0, −1, −2, −4, −5 and −6 the whole cell rearranged. Started from the same rearrangement, the perfect supercell falls by 1.40 eV in PBEsol, so at the search's rough settings the crystal itself isn't stable.", "These further numbers aren't settled. States at a charge of +2, +1, 0, −1, −2, −4, −5 and −6 aren't counted, since the whole cell rearranged. If they are counted, then by r²SCAN's own states, at +2, +1, 0, −1, −2, −4, −5 and −6, (+2/+1) lies 0.49 eV below the conduction-band bottom, (+1/−1) lies 0.40 eV below the conduction-band bottom, the uncounted state at a charge of 0 misses being stable by 0.12 eV, the uncounted state at a charge of −2 misses being stable by 0.50 eV, the uncounted state at a charge of −4 misses being stable by 1.76 eV, the uncounted state at a charge of −5 misses being stable by 1.08 eV and the uncounted state at a charge of −6 misses being stable by 0.46 eV. A rearranged cell's energy may include the 1.40 eV that the perfect supercell gains too. The formation energy in mid-gap is then 1.46 eV, under the conditions of growth that favour the defect most.", "The remaining notes are on the crystal's structure and ground state.", "The crystal lies 45 meV per atom above another structure of this formula, a measured one (COD 2106293) in space group P-1.", "At its size, the gap in r²SCAN is typically 20 to 40% too narrow, by our tests, and can be under half the real one."]}, "run_times": {"this_property": ["Our DFT code, HSE06 single point (4 atoms, 256 k-points): 5 s on 16 vCPUs (AMD EPYC).", "Our DFT code, r²SCAN single point with band energies (4 atoms, 500 k-points, bands at 4 k-points): 5 s on 4 vCPUs (AMD EPYC).", "Our DFT code, r²SCAN DFPT Γ-point phonons, permittivity and Born charges with their ground state (4 atoms, 256 k-points, further k-points of its own for the field's response): 15 s on 4 vCPUs (AMD EPYC).", "pydefect, finite-size charge corrections, 27 runs: 2 to 3 s each on 4 vCPUs, summing to 63 s.", "Its runs, timed or not, include those on the perfect crystal, and any on an element, but not those behind its hull of competing phases."]}}